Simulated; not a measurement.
{"material": "amorphous Si₈₅Mg₁₅ oxide", "nominal_atomic_percent": {"Mg": 5.26, "O": 64.91, "Si": 29.82}, "how_its_cells_were_made": "The learned potential PET-MAD-S 1.6 cooled 6 melts of about 101 atoms (starting temperature 4200 to 4500 K) at 92 to 98 K/ps, with its pressure corrected to DFT's, to 45% of their starting temperature, and then to 300 K in a few ps. VASP, in r²SCAN+rVV10 without spin, then relaxed each glass's atoms and volume at 0 K. Springs kept the hot anions from pairing. So fast a quench leaves more disorder than a real glass has, and the composition may really crystallise or unmix.", "cell": "Number 2 of 6. One cell's values scatter about the glass's.", "atoms_in_the_cell": {"Mg": 5, "O": 65, "Si": 30}, "structure": {"method": "A learned potential's quench, last relaxed in r²SCAN+rVV10 by our DFT code.", "cubic_cell_side_angstrom": 11.354, "positions_angstrom": {"Mg": [[7.95, 5.77, 8.79], [2.22, 1.13, 4.85], [8.76, 8.53, 7.52], [6.67, 3.62, 5.95], [5.04, 1.15, 4.45]], "O": [[5.41, 10.85, 3.66], [3.14, 8.33, 3.76], [5.29, 8.74, 2.13], [5.9, 5.33, 6.21], [9.49, 8.75, 0.36], [0.55, 8.53, 3.91], [1.86, 2.69, 1.72], [3.99, 1.32, 6.01], [10.8, 7.12, 5.92], [6.14, 1.84, 0.09], [3.68, 1.94, 8.62], [3.84, 0.91, 0.95], [8.08, 3.94, 9.34], [1.21, 5.43, 9.65], [7.69, 9.64, 2.88], [9.29, 2.53, 4.31], [2.78, 9.86, 10.17], [10.64, 7.29, 9.82], [10.72, 6.49, 0.93], [8.87, 4.95, 1.97], [1.98, 8.2, 6.01], [10.73, 1.97, 1.9], [2.03, 10.61, 4.7], [10.09, 6.7, 3.44], [4.0, 6.93, 1.52], [8.17, 0.1, 4.75], [8.16, 1.33, 2.45], [1.7, 5.54, 7.02], [9.55, 0.09, 0.56], [8.39, 1.24, 8.68], [1.56, 7.71, 8.45], [9.18, 10.38, 7.24], [10.69, 5.16, 7.87], [3.65, 10.8, 7.9], [4.98, 8.86, 8.92], [8.44, 6.3, 11.08], [1.74, 1.08, 7.01], [6.16, 10.82, 1.06], [10.04, 10.96, 3.05], [0.06, 4.51, 2.45], [4.8, 3.7, 10.23], [6.15, 2.68, 8.05], [5.01, 11.19, 10.15], [1.01, 3.17, 8.34], [10.31, 4.66, 5.37], [1.58, 7.7, 11.05], [9.64, 10.32, 9.67], [6.78, 6.57, 1.81], [0.55, 2.68, 4.17], [5.83, 6.29, 8.72], [6.72, 4.37, 0.52], [6.63, 2.28, 4.49], [3.87, 6.92, 7.15], [7.61, 8.02, 9.02], [3.48, 1.8, 3.47], [0.42, 10.06, 0.02], [4.45, 3.36, 1.48], [4.13, 4.41, 7.9], [8.3, 3.19, 6.81], [9.4, 8.96, 4.71], [10.87, 2.22, 6.42], [5.8, 7.64, 11.0], [8.68, 6.47, 7.07], [10.95, 0.8, 8.54], [2.67, 9.33, 1.37]], "Si": [[1.83, 9.28, 11.32], [0.44, 1.81, 7.65], [9.47, 0.04, 8.43], [3.35, 0.94, 7.4], [4.1, 10.17, 9.3], [9.64, 0.79, 1.98], [8.83, 10.24, 3.9], [4.74, 3.16, 8.71], [4.95, 5.73, 7.39], [5.26, 0.5, 0.23], [3.4, 2.18, 1.92], [6.08, 7.79, 9.39], [10.58, 7.84, 4.48], [5.53, 3.33, 0.26], [1.93, 9.05, 4.64], [8.0, 1.59, 4.07], [3.58, 8.35, 2.26], [10.53, 3.08, 5.13], [7.86, 2.76, 8.29], [5.55, 7.34, 1.18], [7.72, 5.49, 0.99], [0.87, 4.76, 8.2], [2.27, 7.09, 7.11], [0.49, 2.95, 2.52], [10.04, 5.79, 6.53], [9.79, 7.25, 11.21], [10.15, 10.15, 11.16], [10.31, 5.65, 2.25], [0.92, 7.02, 9.76], [6.2, 10.16, 2.53]]}}, "density": {"method": "The volume that VASP's r²SCAN+rVV10 gave after the learned potential's quench.", "known_error": "It was 4% from the measured density (root mean square) in 45 oxide glasses and dense films.", "g_per_cm3": 2.27}, "thermal_conductivity": {"method": "Calculated by the harmonic theory of Allen and Feldman, in r²SCAN+rVV10 without spin, by our plane-wave PAW DFT code. That relaxed the cell's atoms again at its volume, to 0.003 eV/Å, and found its force constants by perturbation theory, at 500 eV and Γ. They were interpolated to 4×4×4 wavevectors, with the long-ranged forces of the Born charges. A mode's diffusivity sums its couplings to the others by the heat flux, and we gave that sum's delta function a Gaussian's standard deviation of 1.5 meV, which is four spacings of the lower half of the modes. The modes have Bose–Einstein statistics, and the structure is frozen at every temperature. Anharmonicity, the long free paths of sound waves, any electrons' heat and a film's interfaces are left out.", "known_error": "It usually reads low, and it failed its check on films. For about 55 bulk oxide glasses at room temperature, it gave a median 0.8 of the measured value, and 0.65 to 1.1 for eight in ten. About a quarter of those were measured as diffusivities, which we multiplied by our own heat capacities. For 19 oxide and nitride films the median was 0.8 too, but that range was 0.5 to 1.6, and it predicted the changes between one laboratory's films no better than assuming none. In–Zn and In–Ga–Zn oxides read 0.45 to 0.75, and no oxide of Hf or Zr could be checked. Other temperatures are nearly unchecked, and the cold values can be much lower still, as Si₃N₄'s was at 100 K.", "at_300_k_w_per_m_k": 0.926, "along_x_y_and_z_at_300_k_w_per_m_k": [0.977, 0.999, 0.801], "by_temperature_w_per_m_k": {"100 K": 0.472, "150 K": 0.651, "200 K": 0.774, "250 K": 0.861, "300 K": 0.926, "400 K": 1.01, "500 K": 1.07, "600 K": 1.1}}, "dielectric_response": {"method": "Perturbation theory in r²SCAN+rVV10 by our DFT code, on a shifted 2×2×2 mesh, with the ions' part from the harmonic modes at Γ. One soft mode can dominate that part in a cell.", "known_error": "These weren't themselves checked against measurements. In 356 oxide cells both constants were a median 2% above those of a method in VASP, whose static constant erred by about 25% against measured oxides. That one was 1.6 to 1.8 times too high for five of nine films with much La or Zr, and only 0.4 to 0.6 of the four highest measured constants, those of Nb₂O₅, SrTa₂O₆, LaLuO₃ and a bismuth borate.", "electronic_dielectric_constant": 2.2, "static_dielectric_constant": 4.6, "mean_born_charges_e": {"Mg": 1.97, "O": -1.61, "Si": 3.16}}, "run_times": ["r²SCAN+rVV10 relaxation, perturbation theory with a field and Allen–Feldman sums in our DFT code (100 atoms): 387 s on 16 vCPUs (AMD EPYC)."]}